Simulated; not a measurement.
{"formula": "Ba2YCr3O7", "space_group": "Pmmm", "property": "magnetic ordering temperature, exchange couplings and magnons", "method": {"name": "r²SCAN linear response, with a classical Monte Carlo", "program": "The DFT code and UppASD 6.0.2"}, "notes": ["The spins are turned slightly, with all the electrons free to relax, and the energy is mapped on E = −Σ J e·e over pairs of unit vectors, so a positive J favours parallel spins.", "The magnons are from linear spin-wave theory without anisotropy.", "The response leaves out the U with which the crystal was relaxed.", "The Curie–Weiss temperature is much rougher than an ordering temperature, and can have the wrong sign where couplings compete.", "A coupling's neighbours are the number of such pairs that an atom of its first site has, on average.", "An element's sites are numbered as they come in the structure.", "The remaining notes are on the crystal's structure and ground state.", "In our tests on oxides, the gap in r²SCAN with a U missed measured ones by 0.5 eV on average, and was about as often too wide as too narrow.", "r²SCAN+U can choose the wrong magnetic order, or give one to a crystal that really has none."], "caution": "The crystal's structure or ground state is in some doubt; see the notes after the results.", "values": {"neel_temperature_K": 400, "mean_field_temperature_K": 583, "curie_weiss_temperature_K": -477, "model_keeps_the_order": true, "magnon_bandwidth_meV": 104, "fastest_magnon_speed_km_per_s": 30, "slowest_magnon_speed_km_per_s": 23, "mean_spins_with_what_they_induce_μB": {"Cr1": 3.79, "Cr2": 3.25}, "chief_couplings": [{"pair": "Cr2–Cr2", "distance_Å": 3.35, "neighbours": 1, "spins": "parallel", "J_meV": 29.7}, {"pair": "Cr2–Cr2", "distance_Å": 3.88, "neighbours": 2, "spins": "opposed", "J_meV": -16.9}, {"pair": "Cr2–Cr2", "distance_Å": 3.96, "neighbours": 2, "spins": "opposed", "J_meV": -13.1}, {"pair": "Cr1–Cr1", "distance_Å": 3.88, "neighbours": 2, "spins": "opposed", "J_meV": -38.5}, {"pair": "Cr1–Cr1", "distance_Å": 3.96, "neighbours": 2, "spins": "opposed", "J_meV": -30.8}, {"pair": "Cr1–Cr2", "distance_Å": 4.02, "neighbours": 2, "spins": "opposed", "J_meV": -23.9}]}, "structure": {"cell": {"a": 3.884, "b": 3.96, "c": 11.391}, "sites": [["Ba", "2q", 0, 0, 0.3191], ["Y", "1a", 0, 0, 0], ["Cr", "1h", 0.5, 0.5, 0.5], ["Cr", "2t", 0.5, 0.5, 0.1471], ["O", "1d", 0.5, 0, 0.5], ["O", "2r", 0, 0.5, 0.1246], ["O", "2s", 0.5, 0, 0.125], ["O", "2t", 0.5, 0.5, 0.3233]], "relaxed_in": "r²SCAN+U (U = 1 eV on Cr)", "starting_structure": "a calculated one from the Materials Project"}, "ground_state": {"method": "r²SCAN+U", "program": "dft", "energy_above_hull_meV_per_atom": 54, "magnetic_order": "antiferromagnetic"}, "notes_on_the_results": {"notes": ["In this calculation it is an insulator.", "All of one atom's couplings add up to: Cr1 +164, Cr2 +138 meV. In such a sum each counts as positive where it favours this order. The model fades them out between 7 and 14 Å, and each sum is of the faded ones, though the chief couplings are given whole. In the model, parallel spins lie 131 meV per spin above this order, with the structure held.", "In the model this order is stable against every small turn, so no spiral, canting or other order lies lower.", "The response is on a k-mesh of 72 points, with a smearing of 0.05 eV.", "With the same couplings, quantum spins that all had one S would have mean-field and Curie–Weiss temperatures (S + 1)/S times as large as these classical ones. But the model's moments differ in size, and if the real spins do too, no such factor holds.", "For Cr, Mn, Fe and Ni, r²SCAN's couplings are usually too strong (judging by Alaei et al., arXiv:2504.15764). Classical spins order too low, which partly hides that in the temperature.", "The remaining notes are on the crystal's structure and ground state.", "The lowest calculated mixture of competing phases rests on the fitted energy of Cr, with which that metal's compounds are usually off by 0.1 eV for each of its atoms, and seldom by over 0.3. Alloys and other metal-rich compounds of Cr are left out in r²SCAN+U, and one of them might lower the mixture."]}, "run_times": {"this_property": ["r²SCAN single point (26 atoms, 48 k-points, spin-polarised, light settings): 19 s on 16 vCPUs (AMD EPYC).", "r²SCAN single point with exchange couplings (26 atoms, 72 k-points, spin-polarised): 3.8 min on 16 vCPUs (Intel Xeon).", "UppASD, classical Heisenberg Monte Carlo temperature scan with the model's ground state and spin waves (6 spins and 574 couplings per cell, supercells of some thousands of spins): 2.3 min on 2 vCPUs (AMD EPYC).", "Together these used 71 vCPU-minutes."]}}